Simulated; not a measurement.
{"formula": "YScSe3", "space_group": "C2/m", "property": "point defect", "of": {"defect": "Co on Sc's site", "site": ["Sc", "2a", 0, 0, 0]}, "method": {"name": "r²SCAN+rVV10 supercell at one k-point, searched from several starting structures in PBEsol, corrected for its size, and set against HSE06's band edges", "program": "VASP 6.6.1, with our DFT code for the band edges and the permittivity, and pydefect 0.10.1 for the correction", "known_error": "Twenty-nine levels of Ti to Cu, nearly all in tetrahedral semiconductors, were 0.2 eV from measured ones on average, but both in gaps of over 3.5 eV were 0.8 too high; formation energies were 0.5 eV off for Schottky and Frenkel pairs, nearly all in halides, and a like calculation of neutral oxygen vacancies was 0.8 eV off."}, "notes": ["Charges from +4 to −2 were calculated, in a supercell of 50 atoms whose images lie 11.0 Å apart. There, at one mean-value k-point, away from Γ, VASP relaxed 40 defect structures with PBEsol, and then, with r²SCAN+rVV10, the best at each charge that the defect held. A relaxation stops, often at its first step in the second functional, once it is predicted to gain under 4 meV more in the first or 8 meV in the second, and that gain is counted. One that runs out of steps may have up to 50 meV left. The size correction (after Kumagai and Oba) uses a static permittivity of 18 to 26 by axis. Of two sites it is on the one that is lowest at a charge of 0, by 0.61 eV in PBEsol. Its other charges were started only there, and on another site its levels may differ."], "caution": "Some of these results are doubtful; see the notes after them.", "structure": {"cell": {"a": 6.822, "b": 12.063, "c": 6.68, "beta": 109.79}, "sites": [["Y", "4g", 0, 0.3318, 0], ["Sc", "2a", 0, 0, 0], ["Sc", "2d", 0, 0.5, 0.5], ["Se", "4i", 0.25, 0, 0.743], ["Se", "8j", 0.244, 0.156, 0.2535]], "relaxed_in": "r²SCAN+rVV10", "starting_structure": "a calculated one from the Alexandria database"}, "values": {"host_band_gap_eV": 1.44, "stable_charges": [0, -1, -2], "transition_levels": [{"charges": "0/-1", "above_valence_band_eV": 0.56, "below_conduction_band_eV": 0.88}, {"charges": "-1/-2", "above_valence_band_eV": 1.41, "below_conduction_band_eV": 0.03}], "formation_energy_with_fermi_level_at_valence_band_top_eV": {"+2": 1.88, "+1": 1.38, "0": 1.21, "-1": 1.77, "-2": 3.18}, "formation_energy_with_fermi_level_in_mid_gap_eV": 1.05, "growth_for_these_energies": {"favours_the_defect": "most", "chemical_potentials_from_elements_at_0_K_eV": {"Co": -0.24, "Sc": -4.3}, "in_equilibrium_with": ["the phases into which the crystal would decompose, in its place", "solid Sc₂Se₃ from the Materials Project", "solid Co₃Se₄ from the Materials Project", "solid CoSe₂ from the Materials Project"]}, "unpaired_electrons": {"0": 2, "-1": 3, "-2": 2}, "capture_of_a_carrier": {"charge_before": 0, "captures": "electron", "zero_phonon_line_eV": 0.88, "relaxation_energy_eV": 0.4, "mean_phonon_energy_meV": 22, "huang_rhys_factor": 18.1, "classical_barrier_to_nonradiative_capture_eV": 0.15, "emission_peak_if_radiative_eV": 0.48, "emission_width_at_300_K_eV": 0.35}}, "ground_state": {"method": "r²SCAN+rVV10", "program": "our DFT code", "energy_above_hull_meV_per_atom": 25, "magnetic_order": "none"}, "notes_on_the_results": {"notes": ["Aligned by the mean electrostatic potential, HSE06's valence-band top lies 0.22 eV below r²SCAN+rVV10's, and its conduction-band bottom 0.23 eV above r²SCAN+rVV10's, whose gap is 0.99 eV with the supercell's settings. Unless it is said below, a deep level stays put while those edges move, so its depth changes by that edge's shift.", "No positive state was found to be stable in the gap (though the crossing (+1/0) lies only 0.17 eV inside the valence band).", "At a charge of 0, with two unpaired electrons and 87% of the atoms' spin on one Co, it has 5 Se at 2.49 to 2.59 Å, where Sc had 6 Se at 2.70 to 2.80 Å (of which 1 Se is now 3.18 Å away). At a charge of −1, with three unpaired electrons and 88% of the atoms' spin on one Co, it has 5 Se at 2.51 to 2.65 Å, where Sc had 6 Se at 2.70 to 2.80 Å (of which 1 Se is now 3.27 Å away), and lies 0.3 Å off the site. At a charge of −2, with two unpaired electrons and 90% of the atoms' spin on one Co, it has 5 Se at 2.49 to 2.95 Å, where Sc had 6 Se at 2.70 to 2.80 Å (of which 1 Se is now 3.38 Å away), and lies 0.6 Å off the site.", "These energies put the crystal 25 meV per atom above its competing phases of other formulas, which is within the functional's error, so it is taken as level with them, which narrows the chemical potentials' range or fixes them.", "At a charge of 0 the defect can capture an electron from the conduction-band bottom, which frees 0.88 eV. The atoms then move, by 2.6 amu^½ Å in mass-weighted distance, and give 0.40 eV to phonons, so the emission peaks at 0.48 eV. Of that relaxation, 0.15 eV is the correction for the cell's size, mostly for the ions' polarisation beyond it. The motion and its forces are only those within the cell. By the forces that set off that motion, the phonons' mean energy is 22 meV, and so the Huang–Rhys factor is 18. That makes the band 0.22 eV wide at half its height in the cold, and 0.35 eV at 300 K. The two states' parabolas cross 0.15 eV up, which is the classical barrier to capture without light. Any error in HSE06's gap passes into these energies. Stiff modes rule the phonons' mean energy, so the Huang–Rhys factor is a lower bound. This isn't the light of a transition within Co's own d or f shells, which wasn't calculated. In our tests in GaN, this method's emission peaks were 0.15 to 0.9 eV too low.", "Where Co has a partly filled d or f shell, its levels are less sure, since r²SCAN misplaces such a shell. That near the conduction-band bottom, and at so high a charge, (−1/−2) may not lie in the gap at all, given the error of the correction for the cell's size.", "With the Fermi level at the valence-band top, the formation energy is 3.58 eV at a charge of +4. By these runs that charge is never stable, and in a larger cell the defect may not keep it.", "At a charge of +2, where it isn't stable, the last carriers may be the band's own, which only so small a cell holds near the defect. The level (−1/−2) lies inside r²SCAN's own conduction band, and would leave the gap if it moved with that edge to HSE06's. An electron that might trap itself beside it wasn't sought. Only the nearest neighbours are listed, so longer bonds may be left out.", "The remaining notes are on the crystal's structure and ground state.", "At its size, the gap in r²SCAN+rVV10 is typically 20 to 40% too narrow, by our tests, and can be under half the real one."]}, "run_times": {"this_property": ["Our DFT code, r²SCAN single point, 2 runs (10 atoms): 8 s (36 k-points) and 21 s (180 k-points) on 4 vCPUs (AMD EPYC).", "Our DFT code, r²SCAN single point with band energies, 3 runs (10 atoms): from 12 s (80 k-points, bands at 4 k-points) to 25 s (36 k-points, bands at 68 k-points) on 4 vCPUs (AMD EPYC), summing to 50 s.", "Our DFT code, HSE06 single point (10 atoms, 4×4×4 k-mesh): 78 s on 16 vCPUs (AMD EPYC).", "Our DFT code, r²SCAN DFPT Γ-point phonons, permittivity and Born charges with their ground state (10 atoms, 4×4×4 k-mesh, further k-points of its own for the field's response): 65 s on 16 vCPUs (AMD EPYC).", "pydefect, finite-size charge corrections, 45 runs: 2 to 4 s each on 4 vCPUs, summing to 2.0 min.", "Its runs, timed or not, include those on the perfect crystal, and any on an element, but not those behind its hull of competing phases."]}}